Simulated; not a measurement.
{"formula": "AgCuFeF6", "space_group": "C2/c", "property": "relaxed structure and formation energy", "method": {"name": "r²SCAN+U (U = 2.5 eV on Fe)", "program": "dft", "known_error": "On oxides and halides with a U in our tests, it missed measured formation enthalpies by 0.03 eV per atom and volumes by 1% on average. Its competing phases and elements may have used any of our builds. Put on one zero, their energies agreed within 0.13 meV per atom in nine of ten, but about one magnetic run in fifty ended in another state."}, "notes": ["A learned potential took the relaxation's first steps, and DFT finished it. No distortion of lower symmetry was looked for, except any that an order of spins or orbitals brings, so the crystal may be unstable against one.", "The hull is built from a list of measured and predicted phases of these elements, in the same method. Most of those were relaxed by a learned potential and then loosely by DFT, which in a few left the potential's cell as it was.", "The energies of the metals with a U, and of O₂, F₂ and Cl₂, each have a shift that is fitted to measured formation enthalpies.", "In our tests on fluorides of Cr and Co, the method favoured the metal's higher valence by about 0.2 eV per metal atom, which bears on the energy above the hull.", "A label such as F1 counts that element's sites, in the structure's order.", "The formation energy is relative to fcc Ag, fcc Cu, Fe's fitted energy and F₂'s fitted energy.", "Our list of phases has no other structure of this formula, so none was compared.", "Its gap is called direct or indirect in the zone of the magnetic cell, which is twice as large as the crystal's primitive cell and folds its bands.", "r²SCAN+U can choose the wrong magnetic order, or give one to a crystal that really has none."], "caution": "Some of these results are doubtful; see the notes after them.", "values": {"formation_energy_eV_per_atom": -2.02, "energy_above_hull_meV_per_atom": 41, "band_gap_eV": 1.05, "gap_is_direct": true, "least_direct_gap_eV": 1.05, "density_g_per_cm3": 4.57, "volume_Å3_per_atom": 13.78, "magnetic_order": "antiferromagnetic", "kind_of_order_is_decided_in_this_method": true, "net_moment_μB_per_formula_unit": 0.0, "dimensions_of_bonding": 3, "is_polar": false, "nearest_neighbours_Å": {"Fe–F": 1.89, "Cu–F": 1.92, "Ag–F": 2.35}, "neighbours": {"Ag": "6 F (2 at 2.35, 2 at 2.49 and 2 at 2.50 Å) [AgF₆ octahedron, angles 87 to 93°]", "Cu": "6 F (2 at 1.92, 2 at 1.93 and 2 at 2.28 Å) [CuF₆ octahedron, uneven bonds, angles 75 to 97°]", "Fe": "6 F (2 at 1.89, 2 at 1.98 and 2 at 1.99 Å) [FeF₆ octahedron, angles 78 to 98°]", "F1": "1 Cu at 1.92 Å, 1 Fe at 1.99 Å (Cu–F–Fe 101°) and 1 Ag at 2.49 Å", "F2": "1 Fe at 1.89 Å, 1 Cu at 2.28 Å and 1 Ag at 2.35 Å", "F3": "1 Cu at 1.93 Å, 1 Fe at 1.98 Å (Cu–F–Fe 105°) and 1 Ag at 2.50 Å"}, "shortest_distances_of_other_pairs_Å": {"Cu–Fe": 3.01, "Ag–Fe": 3.89, "Ag–Cu": 3.89}, "lowest_mixture_of_other_formulas": [{"formula": "Ag2FeF5", "space_group": "Immm", "share_of_atoms": 0.444, "formation_energy_eV_per_atom": -1.932, "structure_is_by_analogy": true}, {"formula": "CuF2", "space_group": "P2_1/c", "share_of_atoms": 0.333, "formation_energy_eV_per_atom": -1.847, "structure_is_from": "the Materials Project"}, {"formula": "FeF3", "space_group": "R-3c", "share_of_atoms": 0.222, "formation_energy_eV_per_atom": -2.638, "structure_is_from": "the Materials Project"}], "energy_above_that_mixture_meV_per_atom": 41}, "structure": {"cell": {"a": 5.482, "b": 8.914, "c": 10.154, "beta": 91.49}, "sites": [["Ag", "4a", 0, 0, 0], ["Cu", "4e", 0, 0.3313, 0.25], ["Fe", "4e", 0, 0.6687, 0.25], ["F", "8f", 0.1275, 0.4955, 0.3538], ["F", "8f", 0.1527, 0.192, 0.8663], ["F", "8f", 0.1896, 0.181, 0.3444]], "relaxed_in": "r²SCAN+U (U = 2.5 eV on Fe)", "before_relaxation": {"source": "a calculated one from the Alexandria database", "space_group": "P-31c", "cell": {"a": 5.367, "c": 10.204}, "sites": [["Ag", "2b", 0, 0, 0], ["Cu", "2c", "1/3", "2/3", 0.25], ["Fe", "2d", "2/3", "1/3", 0.25], ["F", "12i", 0.0138, 0.3735, 0.6442]]}}, "notes_on_the_results": {"notes": ["The crystal's relaxation began in space group P-31c with 18 atoms in the primitive cell, and didn't keep that symmetry.", "Through its 6 F, Ag shares corners with 6 Cu and 6 Fe. Through its 6 F, Cu shares edges with 3 Fe, and corners with 6 Ag. Through its 6 F, Fe shares edges with 3 Cu, and corners with 6 Ag.", "Occupations of the d shells' natural orbitals, out of 1 for each spin, with U = 2.5 eV on Fe: Fe, majority 0.99 × 5 and minority 0.21, 0.20, 0.10, 0.08 × 2.", "The crystal has moments on Cu, which has no U, and in our tests on such compounds the gap in r²SCAN+U was typically a third of HSE06's."]}, "run_times": {"relaxation_and_ground_state": ["The learned potential PET-OMat, first guess at the structure, which DFT may not use (18 atoms): 10 s on 4 vCPUs (AMD EPYC).", "r²SCAN+U single point, 12 runs (18 atoms): from 11 s (75 k-points, light settings) to 23 s (75 k-points, spin-polarised, light settings) on 4 vCPUs (AMD EPYC), summing to 3.3 min.", "r²SCAN+U single point, 18 runs (spin-polarised): from 9 s (18 atoms, 75 k-points, light settings) to 2.4 min (36 atoms, 90 k-points) on 16 vCPUs (AMD EPYC), summing to 12 min.", "r²SCAN+U search for the lowest filling of the orbitals (18 atoms, 12 k-points, spin-polarised, light settings): 1.8 min on 4 vCPUs (AMD EPYC).", "r²SCAN+U relaxation, 4 runs (spin-polarised): from 16 s (18 atoms, 196 k-points, 6 steps) to 91 s (36 atoms, 54 k-points, 10 steps) on 16 vCPUs (AMD EPYC), summing to 3.8 min.", "r²SCAN+U single point, 3 runs (18 atoms, 75 k-points, spin-polarised, light settings): 58 to 76 s each on 4 vCPUs (AMD EPYC), summing to 3.4 min.", "r²SCAN+U single point (36 atoms, 48 k-points, spin-polarised, light settings): 53 s on 16 vCPUs (AMD EPYC).", "r²SCAN+U single point with band energies, 2 runs (36 atoms, 96 k-points, spin-polarised): 2.0 min (bands at 65 k-points) and 2.1 min (bands at 75 k-points) on 16 vCPUs (AMD EPYC).", "Together these used 6.1 vCPU-hours."]}}